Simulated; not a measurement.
{"formula": "Y2Ru2O7", "space_group": "Fd-3m", "property": "magnetic ground state among collinear orders", "method": {"name": "r²SCAN", "program": "dft", "known_error": "On insulators without a U in our tests, it told rightly whether a magnet has a net moment or is an antiferromagnet in 124 of 135, missed measured ordered moments by 0.4 μB on average, and gave an order to 9 of 22 that really have none."}, "notes": ["The moments are spins alone, and a site's is that within a sphere whose radius is about 0.4 of its atom's shortest bond. That holds only a third to three quarters of a 4d or 5d ion's spin.", "A label such as O2 counts that element's sites, in the structure's order."], "caution": "Some of these results are doubtful; see the notes after them.", "structure": {"origin_choice": 2, "cell": {"a": 10.149}, "sites": [["Y", "16c", 0, 0, 0], ["Ru", "16d", 0.5, 0.5, 0.5], ["O", "8a", 0.125, 0.125, 0.125], ["O", "48f", 0.4138, 0.125, 0.125]], "relaxed_in": "r²SCAN", "starting_structure": "a calculated one from the Materials Project"}, "values": {"magnetic_order": "antiferromagnetic", "kind_of_order_is_decided_in_this_method": false, "net_moment_μB_per_formula_unit": 0.0, "site_moments_μB": {"Ru": [1.18, -1.18], "O2": [0.08, -0.08, 0.0]}, "list_of_orders": [{"order": "spins opposed in 2/3 of the Ru–Ru pairs at 3.59 Å and 2/3 at 6.22 Å", "energy_meV_per_magnetic_atom": -73}, {"order": "the ground state's order (spins opposed in 2/3 of the Ru–Ru pairs at 3.59 Å and 1/3 at 6.22 Å)", "energy_meV_per_magnetic_atom": -72}, {"order": "spins opposed in half of the Ru–Ru pairs at 3.59 Å and half at 6.22 Å", "energy_meV_per_magnetic_atom": -55}, {"order": "spins opposed in 1/3 of the Ru–Ru pairs at 3.59 Å and 2/3 at 6.22 Å", "energy_meV_per_magnetic_atom": -36}, {"order": "parallel spins", "energy_meV_per_magnetic_atom": 0}]}, "measured": ["The measured magnetic order is antiferromagnetic, with k = 0, by diffraction, at low temperature (quoted by van Duijn et al., arXiv:0707.2678, 2007).", "The measured ordered moment of its Ru atoms is about 1.36 μB, by neutron scattering (quoted by Castellano et al., Physical Review B, 2015).", "A real order can be non-collinear, or repeat over a longer distance than any of the few arrangements that are calculated.", "An ordered moment that is measured by neutrons includes the orbital part, and in an antiferromagnet is lowered by zero-point fluctuations of the spins, while a calculated one is the spin within a sphere."], "ground_state": {"method": "r²SCAN", "program": "dft", "energy_above_hull_meV_per_atom": 0}, "notes_on_the_results": {"notes": ["By their coarse meshes of k-points, the list's energies can be several meV off.", "The magnetic order is undecided, since the states that were compared may fill their orbitals differently. The values are for the one that ends lowest. Spins are opposed in 2/3 of the Ru–Ru pairs at 3.59 Å.", "This is the lowest state found from six collinear starts. The list's distances and energies, per Ru, are from rougher runs with fewer k-points, on the structure relaxed from parallel spins. With the two compared states relaxed and with the full k-points, this state lies 78 meV per Ru below parallel spins. The order that is lowest in the list has no final run to set against this one, so the pattern of the opposed spins is in doubt. The list leaves out the state without moments, which lies at +373.", "This order drops a symmetry axis through the Ru ions, whose partly filled d level can then take a filling of its orbitals that parallel spins may have missed. So its difference from parallel spins may not be a coupling of the spins, and the order is in doubt.", "In its magnetic order, a distortion shifts atoms by up to 0.02 Å, which is averaged out in the structure that is given.", "Without a U, the gap in r²SCAN of a compound with moments on an open d shell can be several times too narrow.", "The ground state leaves out spin–orbit coupling, which is strong on Ru, and can change or remove the moments, and with them the order and any gap."]}}